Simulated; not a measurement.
{"formula": "V12MnAl3", "space_group": "Pmmm", "property": "magnetic ordering temperature, exchange couplings and magnons", "method": {"name": "r²SCAN linear response, with a classical Monte Carlo", "program": "The DFT code and UppASD 6.0.2"}, "notes": ["The spins are turned slightly, with all the electrons free to relax, and the energy is mapped on E = −Σ J e·e over pairs of unit vectors, so a positive J favours parallel spins.", "The model leaves out anisotropy, which can hold a collinear order against a small gain.", "The Curie–Weiss temperature is much rougher than an ordering temperature, and can have the wrong sign where couplings compete.", "A coupling's neighbours are the number of such pairs that an atom of its first site has, on average.", "An element's sites are numbered as they come in the structure.", "The remaining notes are on the crystal's structure and ground state.", "r²SCAN can give a metal moments that are too large, or that the real one lacks, and can choose the wrong order."], "caution": "Some of these results are doubtful; see the notes after them.", "structure": {"cell": {"a": 4.755, "b": 4.778, "c": 9.505}, "sites": [["V", "2i", 0.2557, 0, 0], ["V", "2j", 0.2526, 0, 0.5], ["V", "2r", 0, 0.5, 0.1204], ["V", "2r", 0, 0.5, 0.3738], ["V", "4v", 0.5, 0.256, 0.2447], ["Mn", "1f", 0.5, 0.5, 0], ["Al", "1h", 0.5, 0.5, 0.5], ["Al", "2q", 0, 0, 0.2502]], "relaxed_in": "r²SCAN", "starting_structure": "a calculated one from the Alexandria database"}, "values": {"curie_temperature_K": null, "mean_field_temperature_K": 496, "curie_weiss_temperature_K": -491, "model_keeps_the_order": false, "magnon_bandwidth_meV": null, "mean_spins_with_what_they_induce_μB": {"V1": 0.56, "V2": 0.45, "V3": 0.62, "V5": 0.58, "Mn": 1.87}, "chief_couplings": [{"pair": "V3–V3", "distance_Å": 2.29, "neighbours": 1, "spins": "parallel", "J_meV": -13.5}, {"pair": "V3–V3", "distance_Å": 7.22, "neighbours": 1, "spins": "parallel", "J_meV": -8.4}, {"pair": "V1–V1", "distance_Å": 2.32, "neighbours": 1, "spins": "parallel", "J_meV": -5.7}, {"pair": "V1–V1", "distance_Å": 2.43, "neighbours": 1, "spins": "parallel", "J_meV": -9.8}, {"pair": "V5–V5", "distance_Å": 2.33, "neighbours": 1, "spins": "parallel", "J_meV": -7.0}, {"pair": "V5–V5", "distance_Å": 2.45, "neighbours": 1, "spins": "parallel", "J_meV": -12.1}, {"pair": "V2–V2", "distance_Å": 2.35, "neighbours": 1, "spins": "parallel", "J_meV": -6.3}, {"pair": "V2–V2", "distance_Å": 2.4, "neighbours": 1, "spins": "parallel", "J_meV": -5.5}, {"pair": "V5–Mn", "distance_Å": 2.6, "neighbours": 1, "spins": "opposed", "J_meV": -30.4}, {"pair": "V5–Mn", "distance_Å": 4.3, "neighbours": 1, "spins": "opposed", "J_meV": -9.4}, {"pair": "V3–Mn", "distance_Å": 2.64, "neighbours": 2, "spins": "opposed", "J_meV": -22.0}, {"pair": "V1–Mn", "distance_Å": 2.66, "neighbours": 2, "spins": "opposed", "J_meV": -19.6}, {"pair": "V1–V5", "distance_Å": 2.87, "neighbours": 4, "spins": "parallel", "J_meV": -3.2}, {"pair": "V2–V5", "distance_Å": 2.96, "neighbours": 4, "spins": "parallel", "J_meV": -2.4}]}, "ground_state": {"method": "r²SCAN", "program": "dft", "energy_above_hull_meV_per_atom": 77, "magnetic_order": "ferrimagnetic"}, "notes_on_the_results": {"notes": ["In this calculation it is a metal. The moment on V4 (0.31 μB) counts as induced, and not as a spin. Induced moments are by Hirshfeld's partitioning.", "All of one atom's couplings add up to: V1 +28.7, V2 +12.7, V3 +35.2, V5 +36.6, Mn +381 meV. In such a sum each counts as positive where it favours this order. The model fades them out between 12 and 24 Å, and each sum is of the faded ones, though the chief couplings are given whole. In the model, parallel spins lie 68 meV per spin above this order, with the structure held.", "Cooled in UppASD, the model ends in a spiral or canted state, 0.10 meV per spin below this order. That gain is 0.3% of the cooled state's energy. In that state the V2–V2 pairs at 2.35 Å that are parallel in this order have a mean cosine of +0.18, and the V2–V5 pairs at 2.96 Å that are parallel in this order have a mean cosine of +0.77.", "In a classical Monte Carlo (UppASD) the cooled state orders at 304 K, against 496 K in mean field. Since that state isn't the collinear order that was calculated, only the mean-field figure, which is nearly the same for both, is given as a value. Pairs with the small moments of V1, V2, V3 and V5 carry 98% of the couplings. Such moments change their size as they turn, which the model leaves out, so the temperatures are rough. In a ferrimagnet the Curie–Weiss temperature describes only the susceptibility far above the transition, and says little about the transition itself.", "The response is on a k-mesh of 432 points, with a smearing of 0.1 eV.", "A metal's distant couplings converge slowly. In our test on 142 metals of up to 16 atoms, by the force theorem, a k-mesh 1.5 times as fine, with the couplings faded out by 36 Å, changed the mean-field temperature by a median 1%. It changed those stiffnesses and magnon speeds that we would give as values by a median 3%, and one in ten by over 14%, and it reversed the order's stability against small turns in 9 of the metals."]}, "run_times": {"this_property": ["r²SCAN single point (16 atoms, 64 k-points, spin-polarised, light settings): 25 s on 4 vCPUs (AMD EPYC).", "r²SCAN single point with exchange couplings (16 atoms, 432 k-points, spin-polarised): 40 min on 16 vCPUs (Intel Xeon).", "UppASD, classical Heisenberg Monte Carlo temperature scan with the model's ground state (11 spins and 16,301 couplings per cell, supercells of some thousands of spins): 21 min on 4 vCPUs (AMD EPYC).", "Together these used 12 vCPU-hours."]}}